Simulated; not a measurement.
{"formula": "Sr2Ag2NiO2Se2", "space_group": "I4/mmm", "property": "surface energy and band edges", "of": {"face": "(0 0 1)", "terminations": ["half a plane of Se, with Sr at 1.40 Å beneath it as cut", "half a plane of Se, with 2 Ag at 1.86 Å beneath it as cut"]}, "method": {"name": "r²SCAN on a slab, with HSE06 for the band edges that are marked so", "program": "dft"}, "notes": ["The cut leaves half of one plane on each side, and a face that ends in a whole plane can have very different values.", "The cut breaks 11.9 Ag–Se (2.77 Å), 11.9 Sr–Se (3.22 Å) and 3.0 Ni–Se (2.97 Å) bonds per nm², for the two new faces together.", "The slab's two sides differ, so its energy and stress are their means, and any pair of numbers is in the order of the terminations.", "The slab is bare and stoichiometric. A learned potential (PET-OMat) chose its cut and starting positions, from which r²SCAN relaxed it, with its middle held.", "The remaining notes are on the crystal's structure and ground state.", "r²SCAN can choose the wrong magnetic order, or give one to a crystal that really has none."], "caution": "Some of these results are doubtful; see the notes after them.", "values": {"mean_surface_energy_J_per_m2": null, "ionisation_energy_eV": null, "electron_affinity_eV": null}, "structure": {"cell": {"a": 4.102, "c": 19.357}, "sites": [["Ag", "4d", 0, 0.5, 0.25], ["Sr", "4e", 0, 0, 0.4187], ["Ni", "2a", 0, 0, 0], ["O", "4c", 0, 0.5, 0], ["Se", "4e", 0, 0, 0.1537]], "relaxed_in": "r²SCAN", "starting_structure": "a calculated one from the Open Quantum Materials Database", "slab": {"atoms": 54, "thickness_A": 29.0, "surface_cell": {"a": 5.8, "b": 5.8, "gamma": 90.0}}}, "ground_state": {"method": "r²SCAN", "program": "dft", "energy_above_hull_meV_per_atom": 22, "magnetic_order": "antiferromagnetic"}, "notes_on_the_results": {"notes": ["The slab, or the cell that it's set against, may not have kept the crystal's state of spins and orbitals, since the slab has under a quarter of that cell's gap. So its figures are unreliable, and none is given as a value.", "The remaining notes are on the crystal's structure and ground state.", "Without a U, the gap in r²SCAN of a compound with moments on an open d shell can be several times too narrow."], "on_the_method": {"known_error": "None applies, since it gives no value."}}, "run_times": {"this_property": ["The learned potential PET-OMat, first guess at the structure, which DFT may not use (18 atoms): 17 s on 4 vCPUs (Intel Xeon).", "The learned potential PET-OMat, screening and relaxations of candidate slabs, 4 runs: from 48 s (at most 96 atoms, 1 face) to 4.0 min (at most 96 atoms, 11 faces) on 16 vCPUs, summing to 6.9 min.", "r²SCAN single point, 26 runs (spin-polarised): from 20 s (18 atoms, 100 k-points) to 42 min (90 atoms, 42 k-points, cell with vacuum) on 16 vCPUs (AMD EPYC), summing to 2.5 h.", "r²SCAN relaxation in a fixed cell, 11 runs (spin-polarised, cell with vacuum): from 63 s (36 atoms, 16 k-points, 6 steps) to 8.1 min (90 atoms, 9 k-points, 6 steps) on 16 vCPUs (AMD EPYC), summing to 38 min.", "r²SCAN relaxation in a fixed cell (90 atoms, 20 k-points, spin-polarised, cell with vacuum, 6 steps): 7.6 min on 32 vCPUs (AMD EPYC).", "HSE06 single point with band energies (18 atoms, 24 k-points, bands at 2 k-points, spin-polarised): 47 s on 16 vCPUs (AMD EPYC).", "r²SCAN single point with band energies (18 atoms, 24 k-points, bands at 1 k-point, spin-polarised): 26 s on 4 vCPUs (AMD EPYC).", "r²SCAN single point with band energies, 5 runs (spin-polarised): from 13 s (18 atoms, 75 k-points, bands at 1 k-point) to 20 min (90 atoms, 42 k-points, bands at 17 k-points, cell with vacuum) on 16 vCPUs (AMD EPYC), summing to 44 min.", "HSE06 single point, 5 runs (spin-polarised, cell with vacuum): from 4.9 min (36 atoms, 9 k-points) to 15 min (54 atoms, 6 k-points) on 16 vCPUs (AMD EPYC), summing to 46 min.", "Together these used 81 vCPU-hours.", "These runs were for 5 cuts of its faces together."]}}